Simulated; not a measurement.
{"formula": "Cs5GeP3", "space_group": "Pnma", "property": "effective masses", "method": {"name": "r²SCAN+rVV10 without spin–orbit coupling or phonons, as the bare bands' conductivity masses, averaged over each edge's carriers at 300 K", "program": "The DFT code and BoltzTraP2 26.3.1", "known_error": "We have no test on bands as narrow as its holes', whose masses depend strongly on the functional, and whose real carriers often hop as small polarons, while in our tests the electrons' masses of 12 semiconductors were 8% off HSE06's."}, "notes": ["A carrier's mass is the harmonic mean over directions.", "The distance to the next band is the least at one k-point, among the states within 0.1 eV of the edge.", "Coordinates of k are in the reciprocal axes of the conventional cell."], "caution": "The crystal's structure or ground state is in some doubt; see the notes after the results.", "structure": {"cell": {"a": 14.172, "b": 5.95, "c": 15.508}, "sites": [["Cs", "4c", 0.0468, 0.25, 0.1554], ["Cs", "4c", 0.0627, 0.25, 0.4517], ["Cs", "4c", 0.1202, 0.25, 0.6876], ["Cs", "4c", 0.2762, 0.25, 0.2954], ["Cs", "4c", 0.3546, 0.25, 0.5508], ["Ge", "4c", 0.261, 0.25, 0.9348], ["P", "4c", 0.103, 0.25, 0.9139], ["P", "4c", 0.3084, 0.25, 0.0739], ["P", "4c", 0.3663, 0.25, 0.8241]], "relaxed_in": "r²SCAN+rVV10", "starting_structure": "a measured one from the Crystallography Open Database"}, "values": {"electron_mass_mₑ": 1.7, "electron_masses_by_direction_mₑ": {"along b": 1.1, "along a": 1.5, "along c": 7.0}, "electron_density_of_states_mass_mₑ": 2.5, "effective_density_of_conduction_states_at_300_K_per_cm3": 9.9e+19, "conduction_bottom_at": "near k = (0, 0.47, 0)", "distance_to_the_next_conduction_band_eV": 0.0, "hole_mass_mₑ": 3.2, "hole_masses_by_direction_mₑ": {"along b": 1.9, "along a": 3.6, "along c": 7.4}, "hole_density_of_states_mass_mₑ": 4.2, "effective_density_of_valence_states_at_300_K_per_cm3": 2.1e+20, "valence_top_at": "near k = (0, 0, 0.32)", "distance_to_the_next_valence_band_eV": 0.0}, "ground_state": {"method": "r²SCAN+rVV10", "program": "dft", "energy_above_hull_meV_per_atom": 0, "magnetic_order": "none"}, "notes_on_the_results": {"notes": ["The remaining notes are on the crystal's structure and ground state.", "At its size, the gap in r²SCAN+rVV10 is typically 20 to 40% too narrow, by our tests, and can be under half the real one."]}, "run_times": {"this_property": ["r²SCAN+rVV10 single point with band energies, 6 runs (36 atoms, 8 k-points): from 20 s (bands at 15 k-points) to 2.4 min (bands at 320 k-points) on 16 vCPUs (AMD EPYC), summing to 9.5 min.", "BoltzTraP2, band interpolation and Boltzmann transport (36 atoms, 12 bands, 425 irreducible k-points): 5 s on 4 vCPUs (AMD EPYC).", "Together these used 2.5 vCPU-hours."]}}